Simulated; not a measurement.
{"formula": "CaBiRuO6", "space_group": "P-31c", "property": "orbital make-up of the electronic states", "method": {"name": "r²SCAN, with Löwdin's projections of the states", "program": "our DFT code", "known_error": "In our tests on 61 crystals, our DFT code and VASP agreed within 0.05 eV on a centre and 1 point on a share nine times in ten, but another choice of orbitals often changes a share by 10 to 60% of itself, and typically moves a centre by 0.1 eV, or by 0.3 for an early metal's d and 0.7 for a metal's p."}, "notes": ["Our DFT code projects the states on free atoms' orbitals, made orthogonal by Löwdin's method, and our own script averages over energy, so counts and shares are approximate.", "A shell's centre is the mean energy of the middle 80% of its filled states, over all its element's atoms, and its marks are the means around their 10% and 90% points. Its count includes its share of the bonds, so a formally empty shell has one too.", "What a shell has below the lowest energy that is counted, as in the 2s bands of N, O and F, is left out, so its count can be short.", "Energies are from the valence-band top, and states are counted down to −12 eV, or −17 for Bi 6s. A shell may have gaps between its marks, so its centre is a mean and needn't be a level. Weight in a distant band can pull a mark far out, and the centre too.", "The shares of the highest filled and the lowest empty state are means over any states that are degenerate with them. Those within 0.3 eV can differ, since a flatter band nearby can outweigh that state.", "The rest of the states lies in shells that aren't named, such as most elements' outer s, or in no orbital, as between the atoms. Most metals' empty p shells aren't projected on, so their neighbours' counts and shares take in part of that weight.", "The empty d shell of Ca is projected on for the shares, and not for the counts.", "The d shell of Ca is wide enough to take in part of the neighbours' states, so its weight in the filled states can be too high.", "These states are calculated without spin–orbit coupling, which would split Bi 6p.", "The remaining notes are on the crystal's structure and ground state.", "The magnetic orders were compared without spin–orbit coupling, which is strong on Ru, and can change which is lowest.", "r²SCAN can choose the wrong magnetic order, or give one to a crystal that really has none."], "caution": "The crystal's structure or ground state is in some doubt; see the notes after the results.", "values": {"filled_shells": {"Bi 6s": {"electrons_per_atom": 1.1, "centre_eV": -9.02, "lower_mark_eV": -9.4, "upper_mark_eV": -4.4}, "Bi 6p": {"electrons_per_atom": 1.1, "centre_eV": -4.5, "lower_mark_eV": -6.0, "upper_mark_eV": -2.0}, "Ru 4d": {"electrons_per_atom": 5.5, "centre_eV": -4.12, "lower_mark_eV": -6.0, "upper_mark_eV": -0.4}, "O 2p": {"electrons_per_atom": 4.9, "centre_eV": -2.74, "lower_mark_eV": -5.5, "upper_mark_eV": -0.9}}, "shares_within_0.3_eV_of_the_valence_band_top_percent": {"O 2p": 60, "Ru 4d": 35, "Bi 6p": 1, "Ca 3d": 1, "Bi 6s": 1, "the rest": 2}, "shares_within_0.3_eV_of_the_conduction_band_bottom_percent": {"Ru 4d": 46, "O 2p": 40, "Bi 6s": 8, "Ca 3d": 1, "Bi 6p": 1, "the rest": 3}, "shares_of_the_highest_filled_state_percent": {"O 2p": 60, "Ru 4d": 36, "Ca 3d": 1, "the rest": 2}, "shares_of_the_lowest_empty_state_percent": {"Ru 4d": 49, "O 2p": 34, "Bi 6s": 9, "Ca 3d": 2, "Bi 6p": 2, "the rest": 4}}, "structure": {"cell": {"a": 5.375, "c": 9.853}, "sites": [["Ca", "2b", 0, 0, 0], ["Bi", "2c", "1/3", "2/3", 0.25], ["Ru", "2d", "2/3", "1/3", 0.25], ["O", "12i", 0.0256, 0.3763, 0.6392]], "relaxed_in": "r²SCAN", "starting_structure": "a calculated one from the Alexandria database"}, "ground_state": {"method": "r²SCAN", "program": "our DFT code", "energy_above_hull_meV_per_atom": 30, "magnetic_order": "antiferromagnetic"}, "notes_on_the_results": {"notes": ["The remaining notes are on the crystal's structure and ground state.", "A non-collinear magnetic order, of which none was calculated, is likely to be lower.", "Without a U, the gap in r²SCAN of a compound with moments on an open d shell can be several times too narrow."]}, "run_times": {"this_property": ["Our DFT code, r²SCAN single point with density of states, 2 runs (36 atoms, 72 k-points, 396-point k-mesh for the density of states, spin-polarised): 2.2 to 2.4 min each on 16 vCPUs (AMD EPYC).", "Of these, the runs added for the analysis of the shells (methods run: r²SCAN) used 36 vCPU-minutes.", "Of these, the runs added for the analysis of the band edges (methods run: r²SCAN) used 38 vCPU-minutes.", "A calculation may also rest on runs that weren't added for it."]}}